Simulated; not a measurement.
{"formula": "Pd8Se", "space_group": "P-62m", "property": "electric field gradients and quadrupole couplings", "method": {"name": "r²SCAN", "program": "dft", "known_error": "In our tests on 74 crystals, none a known magnet or with a U, 83 quadrupole couplings lay typically 10% from the measured ones, but small ones can be far off, and in four salts with nearly degenerate d orbitals Fe's Mössbauer splittings were mostly 1.6 to 3 times too large."}, "notes": ["The gradients are for atoms at rest. Vzz is the tensor's principal value of largest size. A site's number counts its element's sites in the structure's order.", "The gradients are those of the magnetic state, whose order, uneven filling of the orbitals or slight distortion can give a site a gradient or an asymmetry that the structure's symmetry forbids. Where it makes a site's atoms differ, the largest is given."], "caution": "Some of these results are doubtful; see the notes after them.", "values": {"sites": {"Pd1": {"Vzz_1e21_V_per_m2": null}, "Pd2": {"Vzz_1e21_V_per_m2": null}, "Pd3": {"Vzz_1e21_V_per_m2": null}, "Se": {"Vzz_1e21_V_per_m2": -5.51, "asymmetry": 0.0, "Vzz_axis": "along c (towards a neighbouring Se)"}}}, "structure": {"cell": {"a": 7.498, "c": 2.839}, "sites": [["Pd", "2c", "1/3", "2/3", 0], ["Pd", "3f", 0.2895, 0, 0], ["Pd", "3g", 0.6314, 0, 0.5], ["Se", "1b", 0, 0, 0.5]], "relaxed_in": "r²SCAN", "starting_structure": "a calculated one from the Open Quantum Materials Database"}, "ground_state": {"method": "r²SCAN", "program": "dft", "energy_above_hull_meV_per_atom": 122, "magnetic_order": "ferromagnetic"}, "notes_on_the_results": {"notes": ["In 10²¹ V/m², Vzz comes out as +1.6 (asymmetry 0.00) at Pd1, +3.94 (asymmetry 0.05) at Pd2 and +3.35 (asymmetry 0.38) at Pd3. That isn't given as a value, since it's what is left of large parts that cancel, on which our codes have disagreed.", "By Löwdin's projections, Se's p orbital along the axis of Vzz holds 1.33 electrons, and the two across it 1.34 each on average. These counts move charge from anions to cations, so they compare only between sites with like neighbours, and to about 0.03 electron. In our tests an imbalance of under 0.2 electron followed the gradient poorly.", "The remaining notes are on the crystal's structure and ground state.", "DFT often gives a metal weak moments that the real one lacks, so this one's may not be real."]}, "run_times": {"this_property": ["r²SCAN single point with electric field gradients, 2 runs (9 atoms, spin-polarised): 47 s (1,782 k-points) and 88 s (3,509 k-points) on 16 vCPUs (AMD EPYC).", "r²SCAN single point (9 atoms, 833 k-points, spin-polarised): 1.8 min on 4 vCPUs (AMD EPYC).", "Together these used 43 vCPU-minutes."]}}